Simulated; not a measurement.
{"formula": "LaCuMnSe3", "space_group": "P2_1/m", "property": "lattice thermal conductivity", "of": {"temperature_K": 300}, "method": {"name": "the phonons' Boltzmann equation with three-phonon, four-phonon and isotope scattering but none by spins, and wave-like tunnelling between branches, on forces from r²SCAN", "program": "The DFT code, phono3py 4.13 and FourPhonon 1.3, with our own scripts for the force constants", "known_error": "In our test of r²SCAN near 300 K on 7 crystals with such strongly damped phonons, it was typically a factor of 1.4 from the measured value, and mostly too low. None of those was a metal or a magnet, or held hydrogen."}, "notes": ["The crystal is taken as perfectly ordered, and any mixing of its elements on one kind of site, as in a solid solution, would usually lower the conductivity, and greatly if their masses differ widely.", "The conductivity is a mean over directions, for the perfect lattice as it is at 0 K, whether or not that survives to this temperature.", "The force constants were fitted to the forces in 58 randomly displaced supercells, with Born charges found by perturbation theory with PBEsol+U, on the crystal as relaxed in that, with a U of 3.9 eV on Mn.", "The strongest bonds set the cubic forces' share, which says little of a loosely held atom.", "The carriers' medians are weighted by the heat that each mode carries, and that of the free path needn't be the product of the other two. These medians follow whichever modes still carry the heat, so more scattering can raise them.", "Branches are counted from the lowest at each wavevector.", "The phonons' mesh has 735 wavevectors, and a listed mode's share of the heat is that of all its equivalent wavevectors together. The modes nearest Γ also stand for the longer waves that the mesh misses, so their shares, and those of the lowest frequencies, depend on the mesh.", "Tunnelling between branches is in the conductivity, and is left out of the shares of the heat and of the medians.", "An element's sites are numbered in the order in which the structure lists them.", "The heat capacity and the diffusivity too are the vibrations' alone.", "Wavevectors q are in the reciprocal axes of the conventional cell.", "The remaining notes are on the crystal's structure and ground state.", "r²SCAN can choose the wrong magnetic order, or give one to a crystal that really has none."], "caution": "Some of these results are doubtful; see the notes after them.", "values": {"conductivity_W_per_m_K": 1.4, "conductivity_by_axis_W_per_m_K": {"a": 1.0, "b": 1.8, "c": 1.4}, "principal_conductivities_W_per_m_K": [0.95, 1.4, 1.8], "isotopically_pure_conductivity_W_per_m_K": 1.4, "conductivity_in_100_nm_grains_W_per_m_K": 1.1, "conductivity_by_axis_within_one_100_nm_grain_W_per_m_K": {"a": 0.77, "b": 1.5, "c": 0.93}, "frequency_below_which_heat_is_carried_in_100_nm_grains_cm-1": {"50%": 44, "90%": 114}, "percent_of_heat_by_the_lowest_three_branches_in_100_nm_grains": 65, "lattice_thermal_diffusivity_mm2_per_s": 0.77, "isochoric_heat_capacity_MJ_per_m3_K": 1.76, "heat_carriers": {"median_free_path_nm": 17, "median_speed_km_per_s": 2.0, "median_lifetime_ps": 8.0, "percent_of_heat_capacity_that_carries_half_the_heat": 0.66}, "frequency_below_which_heat_is_carried_cm-1": {"50%": 34, "90%": 102}, "percent_of_heat_by_frequency_cm-1": {"0 to 20": 21, "20 to 40": 37, "40 to 60": 18, "60 to 80": 10, "80 to 100": 4, "100 to 120": 4, "120 to 140": 3, "over 140": 4}, "percent_of_heat_by_branch": {"1": 26, "2": 23, "3": 25, "4": 4, "5": 2, "6": 3, "7 to 36": 17}, "modes_that_carry_the_most_heat": [{"branch": 1, "at": "q = (0, 0, 1/7)", "equivalent_wavevectors": 2, "frequency_cm-1": 12, "speed_km_per_s": 2.2, "lifetime_ps": 140, "percent_of_heat": 4.1}, {"branch": 3, "at": "q = (1/7, 0, −1/7)", "equivalent_wavevectors": 2, "frequency_cm-1": 30, "speed_km_per_s": 4.0, "lifetime_ps": 36, "percent_of_heat": 3.9}, {"branch": 3, "at": "q = (0, 1/15, 0)", "equivalent_wavevectors": 2, "frequency_cm-1": 25, "speed_km_per_s": 4.5, "lifetime_ps": 24, "percent_of_heat": 3.1}, {"branch": 3, "at": "q = (0, 1/15, 1/7)", "equivalent_wavevectors": 4, "frequency_cm-1": 33, "speed_km_per_s": 4.1, "lifetime_ps": 16, "percent_of_heat": 3.1}, {"branch": 2, "at": "q = (0, 0, 1/7)", "equivalent_wavevectors": 2, "frequency_cm-1": 13, "speed_km_per_s": 2.3, "lifetime_ps": 84, "percent_of_heat": 2.7}, {"branch": 1, "at": "q = (1/7, 0, 0)", "equivalent_wavevectors": 2, "frequency_cm-1": 13, "speed_km_per_s": 2.1, "lifetime_ps": 74, "percent_of_heat": 2.4}, {"branch": 3, "at": "q = (1/7, 0, 0)", "equivalent_wavevectors": 2, "frequency_cm-1": 20, "speed_km_per_s": 3.0, "lifetime_ps": 35, "percent_of_heat": 2.2}, {"branch": 2, "at": "q = (1/7, 1/15, 0)", "equivalent_wavevectors": 4, "frequency_cm-1": 18, "speed_km_per_s": 2.1, "lifetime_ps": 39, "percent_of_heat": 2.0}], "heat_capacity_weighted_anharmonic_linewidth_percent_of_frequency": 4.9, "cubic_forces_at_classical_thermal_displacements_percent_of_harmonic": 22, "four_phonon_percent_of_heat_carrying_phonons_scattering": 9, "tunnelling_percent_of_conductivity": 17}, "structure": {"cell": {"a": 7.999, "b": 4.011, "c": 8.756, "beta": 103.53}, "sites": [["La", "2e", 0.1911, 0.25, 0.244], ["Cu", "2e", 0.0772, 0.25, 0.5791], ["Mn", "2e", 0.6646, 0.25, 0.1546], ["Se", "2e", 0.1014, 0.25, 0.8641], ["Se", "2e", 0.5657, 0.25, 0.8433], ["Se", "2e", 0.7589, 0.25, 0.4765]], "relaxed_in": "r²SCAN", "starting_structure": "a calculated one from the Alexandria database"}, "ground_state": {"method": "r²SCAN", "program": "dft", "energy_above_hull_meV_per_atom": 24, "magnetic_order": "antiferromagnetic"}, "notes_on_the_results": {"notes": ["The direction of the lowest principal value lies 11° from the normal to b and c.", "The forces are those of the antiferromagnetic state that was calculated, at 0 K. Its spins then have less symmetry than the crystal, so the fit averages the force constants over their domains, and misses the harmonic forces by 0.6%. Heat that the spins carry is left out, and so is their scattering of phonons. That scattering would lower the lattice's part, above all where the spins are disordered. In our test at 300 K, MnF₂, MnO and MnTe, and NiO and Fe₂O₃ with a U, came out at 0.7 to 1.4 times their measured conductivities, but Cr₂O₃ at 3.4 times.", "The conductivity would be 9% higher without four-phonon scattering, and 1% higher in the relaxation-time approximation.", "Our own correction for the longest sound waves, which phono3py's mesh samples poorly, gives 12% of the conductivity.", "The grains' walls are taken to scatter every phonon. The conductivity in grains includes 0.23 W/(m K) of tunnelling, which was calculated again with the walls' scattering added to the modes' widths. The values by axis within one grain include tunnelling.", "Tunnelling isn't calculated again for the mean values without four-phonon scattering and with one isotope of each element, but is held at 0.23 W/(m K).", "By the fitted force constants, the lowest optical mode at Γ is 52 cm⁻¹, moving the atoms mostly along a, with 44% of its kinetic energy on Se (33% on Se3), 37% on Cu and 15% on La; and the lowest mode of the waves that double the cell, at q = (1/2, 0, 1/2), is 25 cm⁻¹, with 55% of its kinetic energy on Se (35% on Se3 and 16% on Se2) and 31% on Cu. Under 40 cm⁻¹ the fit can be off by tens of cm⁻¹, and can hide a weak instability. A mode can be low because its atoms are heavy, so these shares needn't show which atom is held most loosely.", "At 300 K its phonons are strongly damped. Heat then also shifts their frequencies, which is left out, and can change the value by a third or more.", "A separate calculation of its harmonic spectrum, by frozen waves, found no imaginary mode at its own wavevectors.", "The remaining notes are on the crystal's structure and ground state.", "Without a U, the gap in r²SCAN of a compound with moments on an open d shell can be several times too narrow."]}, "run_times": {"this_property": ["Drawing of randomly displaced supercells: 2 s on 4 vCPUs (AMD EPYC).", "r²SCAN single point, 62 runs (spin-polarised): from 34 s (72 atoms, 4 k-points) to 3.5 min (120 atoms, 2×2×2 k-mesh) on 16 vCPUs (AMD EPYC), summing to 86 min.", "PBEsol+U single point, 3 runs (24 atoms, spin-polarised): from 9 s (3×3×3 k-mesh) to 39 s (80 k-points) on 16 vCPUs (AMD EPYC), summing to 87 s.", "PBEsol+U relaxation (24 atoms, 36 k-points, spin-polarised, 5 steps): 35 s on 16 vCPUs (AMD EPYC).", "PBEsol+U single point with band energies, 2 runs (24 atoms, 80 k-points, spin-polarised): 44 s (bands at 14 k-points) and 2.2 min (bands at 144 k-points) on 16 vCPUs (AMD EPYC).", "PBEsol+U DFPT permittivity and Born charges with their ground state (24 atoms, 48 k-points, further k-points of its own for the field's response, spin-polarised): 10 min on 16 vCPUs (AMD EPYC).", "phono3py and FourPhonon, phonon Boltzmann transport with three-phonon scattering and randomly sampled four-phonon processes, after a fit of force constants to given forces (12 atoms, 735 three-phonon q-points): 4.6 min on 16 vCPUs (AMD EPYC).", "Together these used 28 vCPU-hours."]}}